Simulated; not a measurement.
{"formula": "Ba2IrPtIn4", "space_group": "Amm2", "property": "relaxed structure and formation energy", "method": {"name": "r²SCAN", "program": "our DFT code", "known_error": "On alloys and other crystals with few anions or none in our tests, it missed measured formation enthalpies by 0.05 eV per atom and volumes by 1.5% on average. Its competing phases and elements may have used any of our builds. Put on one zero, their energies agreed within 0.13 meV per atom in nine of ten, but about one magnetic run in fifty ended in another state."}, "notes": ["A learned potential took the relaxation's first steps, and DFT finished it. No distortion of lower symmetry was looked for, except any that an order of spins or orbitals brings, so the crystal may be unstable against one.", "The values with spin–orbit coupling rest on a further run, with no atom moved. All the others leave it out. In our tests on six compounds, our DFT code and VASP differed by 0.01 eV per atom on average in the coupling's effect on the formation energy.", "The hull is built from a list of measured and predicted phases of these elements, in the same method. Most of those were relaxed by a learned potential and then loosely by DFT, which in a few left the potential's cell as it was.", "In our tests the cohesive energies of 22 transition metals missed by 0.4 eV per atom on average, and a compound carries its elements' errors in proportion.", "The states at the Fermi level are averaged over about 0.1 eV.", "A label such as Ba1 counts that element's sites, in the structure's order.", "The formation energy is relative to bcc Ba, fcc Ir, fcc Pt and tetragonal In.", "Our list of phases has no other structure of this formula, so none was compared."], "values": {"formation_energy_eV_per_atom": -0.644, "energy_above_hull_meV_per_atom": 0, "cohesive_energy_eV_per_atom": 3.95, "band_gap_eV": 0.0, "states_at_fermi_level_per_eV_per_atom": 0.41, "unenhanced_sommerfeld_coefficient_mJ_per_K2_per_mol_of_atoms": 0.96, "density_g_per_cm3": 8.74, "volume_Å3_per_atom": 26.63, "magnetic_order": "none", "formation_energy_with_spin_orbit_eV_per_atom": -0.632, "band_gap_with_spin_orbit_eV": 0.0, "states_at_fermi_level_with_spin_orbit_per_eV_per_atom": 0.41, "dimensions_of_bonding": 3, "is_polar": true, "nearest_neighbours_Å": {"Ir–In": 2.79, "Pt–In": 2.82, "Ba–Ir": 3.14, "Ba–Pt": 3.19}, "neighbours": {"Ba1": "3 Ir (1 at 3.14 and 2 at 3.51 Å) and 10 In (4 at 3.60, 2 at 3.63 and 4 at 3.73 Å)", "Ba2": "3 Pt (1 at 3.19 and 2 at 3.47 Å) and 10 In (4 at 3.64, 2 at 3.65 and 4 at 3.75 Å)", "Ir": "6 In (2 at 2.79 and 4 at 2.80 Å) and 3 Ba (1 at 3.14 and 2 at 3.51 Å)", "Pt": "6 In (2 at 2.82 and 4 at 2.84 Å) and 3 Ba (1 at 3.19 and 2 at 3.47 Å)", "In1": "2 Ir at 2.80 Å, 1 Pt at 2.82 Å, 3 In (1 at 3.08 and 2 at 3.11 Å) and 5 Ba (1 at 3.63, 2 at 3.64 and 2 at 3.73 Å)", "In2": "1 Ir at 2.79 Å, 2 Pt at 2.84 Å, 3 In (2 at 3.11 and 1 at 3.19 Å) and 5 Ba (2 at 3.60, 1 at 3.65 and 2 at 3.75 Å)"}, "lowest_mixture_of_other_formulas": [{"formula": "BaIrIn2", "space_group": "Cmcm", "share_of_atoms": 0.5, "formation_energy_eV_per_atom": -0.503, "structure_is_from": "the Materials Project"}, {"formula": "BaPtIn2", "space_group": "Cmcm", "share_of_atoms": 0.5, "formation_energy_eV_per_atom": -0.779, "structure_is_from": "the Materials Project"}], "energy_above_that_mixture_meV_per_atom": -3}, "structure": {"cell": {"a": 8.089, "b": 4.524, "c": 11.644}, "sites": [["Ba", "2a", 0, 0, 0], ["Ba", "2b", 0.5, 0, 0.1018], ["Ir", "2a", 0, 0, 0.2694], ["Pt", "2b", 0.5, 0, 0.8281], ["In", "4c", 0.1901, 0, 0.7177], ["In", "4c", 0.3031, 0, 0.3839]], "relaxed_in": "r²SCAN", "before_relaxation": {"source": "a calculated one from the Open Quantum Materials Database", "space_group": "Amm2", "cell": {"a": 8.168, "b": 4.538, "c": 11.594}, "sites": [["Ba", "2a", 0, 0, 0], ["Ba", "2b", 0.5, 0, 0.1105], ["Ir", "2a", 0, 0, 0.2748], ["Pt", "2b", 0.5, 0, 0.833], ["In", "4c", 0.1913, 0, 0.7169], ["In", "4c", 0.3022, 0, 0.3934]]}}, "notes_on_the_results": {"notes": ["The relaxed crystal is itself among the listed phases, one from OQMD.", "No lower state came from starting with parallel or opposed spins."]}, "run_times": {"relaxation_and_ground_state": ["The learned potential PET-MAD, first guess at the structure, which DFT may not use (8 atoms): 18 s on 4 vCPUs (AMD EPYC).", "Our DFT code, r²SCAN single point, 6 runs (8 atoms): from 13 s (162 k-points, light settings) to 31 s (162 k-points, spin-polarised, light settings) on 4 vCPUs (AMD EPYC), summing to 2.3 min.", "Our DFT code, r²SCAN single point, 4 runs (16 atoms, 96 k-points, spin-polarised, light settings): 23 to 31 s each on 16 vCPUs (AMD EPYC), summing to 1.8 min.", "Our DFT code, r²SCAN relaxation, 2 runs (8 atoms): 13 s (240 k-points, 5 steps) and 21 s (480 k-points, 6 steps) on 16 vCPUs.", "Our DFT code, r²SCAN single point with band energies (8 atoms, 240 k-points, bands at 172 k-points): 20 s on 16 vCPUs (AMD EPYC).", "Our DFT code, r²SCAN single point with density of states (8 atoms, 96 k-points, 768-point k-mesh for the density of states): 36 s on 4 vCPUs (AMD EPYC).", "Our DFT code, r²SCAN+SOC single point with density of states (8 atoms, 96 k-points, 768-point k-mesh for the density of states): 43 s on 16 vCPUs (AMD EPYC).", "Together these used 67 vCPU-minutes."]}}